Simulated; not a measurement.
{"formula": "SrCaCr2O8", "space_group": "I-4m2", "property": "dielectric response", "method": {"name": "r²SCAN perturbation theory, at 0 K", "program": "dft", "known_error": "In our tests against measurements, in r²SCAN, electronic permittivities under 5, in transition metals' compounds, were typically 10% off (4 crystals), and static ones under 20 were 4% off (85, mostly measured at room temperature)."}, "notes": ["The indices and the reflectance, at normal incidence, hold well below the gap and above the vibrations, and the polarisability is by Clausius and Mossotti's relation. A single permittivity is a mean over directions, and the single index and the reflectance follow from the mean electronic permittivity. The principal indices are listed lowest first, and the birefringence is their spread.", "Tensors have x along a and y in the plane of a and b, and a Born tensor is that of the atom at its site's listed position, with a row for each direction of the field. An element's sites are numbered in the structure's order.", "The listed frequencies are harmonic, at Γ and transverse, with each degenerate set given once. Stability away from Γ wasn't calculated.", "The static permittivity is for a cell that keeps its shape, so it leaves out any part from a piezoelectric strain.", "The remaining notes are on the crystal's structure and ground state.", "In a chromate or an alkali metal's vanadate, the gap in r²SCAN can be too wide, as four were by 15 to 23% in our tests."], "values": {"static_permittivity": 8.06, "electronic_permittivity": 3.28, "ionic_permittivity": 4.78, "refractive_index": 1.81, "principal_refractive_indices": [1.774, 1.774, 1.88], "birefringence": 0.107, "reflectance_below_the_gap": 0.083, "electronic_polarisability_Å3_per_formula_unit": 18.0, "static_permittivity_tensor": [[7.19, 0, 0], [0, 7.19, 0], [0, 0, 9.79]], "electronic_permittivity_tensor": [[3.15, 0, 0], [0, 3.15, 0], [0, 0, 3.53]], "born_charges_e": [{"site": "Sr", "mean": 2.86, "tensor": [[2.62, 0, 0], [0, 2.62, 0], [0, 0, 3.34]]}, {"site": "Ca", "mean": 2.89, "tensor": [[2.6, 0, 0], [0, 2.6, 0], [0, 0, 3.46]]}, {"site": "Cr1", "mean": 3.05, "tensor": [[2.95, 0, 0], [0, 2.95, 0], [0, 0, 3.25]]}, {"site": "Cr2", "mean": 3.17, "tensor": [[2.98, 0, 0], [0, 2.98, 0], [0, 0, 3.53]]}, {"site": "O1", "mean": -1.49, "tensor": [[-2.21, 0, -1.05], [0, -0.57, 0], [-1.0, 0, -1.68]]}, {"site": "O2", "mean": -1.51, "tensor": [[-2.22, 0, -1.12], [0, -0.58, 0], [-1.05, 0, -1.72]]}], "infrared_active_frequencies_cm-1": [101, 127, 130, 169, 194, 209, 227, 232, 357, 396, 441, 477, 901, 904, 937, 941], "permittivity_that_each_adds": [0.08, 0.31, 0.01, 1.57, 1.29, 0.02, 0.57, 0.28, 0.01, 0.0, 0.01, 0.0, 0.4, 0.05, 0.02, 0.17], "other_optical_frequencies_cm-1": [49, 143, 316, 354, 389, 422, 914, 943], "highest_polar_longitudinal_frequency_cm-1": 1022}, "structure": {"cell": {"a": 7.393, "c": 6.391}, "sites": [["Sr", "2a", 0, 0, 0], ["Ca", "2c", 0, 0.5, 0.25], ["Cr", "2b", 0, 0, 0.5], ["Cr", "2d", 0, 0.5, 0.75], ["O", "8i", 0.1786, 0, 0.653], ["O", "8i", 0.3262, 0, 0.0911]], "relaxed_in": "r²SCAN", "starting_structure": "a calculated one from the Alexandria database"}, "ground_state": {"method": "r²SCAN", "program": "dft", "energy_above_hull_meV_per_atom": 16, "magnetic_order": "none"}, "notes_on_the_results": {"notes": ["Of the 4.78 that the ions add to the mean permittivity, 1.57 comes from the vibration at 169 cm⁻¹ (kinetic energy 71% Ca and 21% O), 1.29 from that at 194 cm⁻¹ (71% Ca and 22% O) and 0.57 from that at 227 cm⁻¹ (47% Sr, 33% O and 20% Cr). The lowest vibration that adds 0.1 or more is at 127 cm⁻¹ (66% O and 28% Sr), and adds 0.31. The polar vibrations' mean frequency, weighted by what each adds and taken over inverse squares, is 193 cm⁻¹. That leaves out those under 127 cm⁻¹, which together add only 0.08.", "The lowest optical vibration's kinetic energy is 100% O, and the highest one's 100% O."]}, "run_times": {"this_property": ["r²SCAN DFPT Γ-point phonons, permittivity and Born charges with their ground state (12 atoms, 5×5×5 k-mesh, further k-points of its own for the field's response): 27 s on 16 vCPUs (AMD EPYC)."]}}